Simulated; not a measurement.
{"material": "amorphous Ge₁₉Se₈₁", "family": "infrared chalcogenide glasses", "design": {"base": "Se", "second": "Ge", "second_percent": 19, "third": null, "third_percent": 0, "fourth": null, "fourth_percent": 0}, "nominal_atomic_percent": {"Ge": 19.0, "Se": 81.0}, "method": "A learned potential (a NEP) cooled 6 melts of about 100 atoms (starting temperature 1200 K) at 0.7 K/ps, under 0.3 GPa, and another, PET-MAD, annealed them. r²SCAN+rVV10 then relaxed each glass's atoms and volume at 0 K. The melts were cooled under a load, which was chosen to bring six trial glasses near their measured densities. So fast a quench leaves more disorder than a real glass has, and the composition may really crystallise or unmix. VASP then calculated the cells in r²SCAN+rVV10 at one k-point, without spin. A cell counts as relaxed if no force is over 0.15 eV/Å. A learned potential proposes how the ions follow a strain or a field, and directions in which it slides are pinned. That can leave one cell's modulus a fifth too high. The moduli are Voigt's averages, an upper bound. Neighbours are counted within 0.4 Å of the sum of their covalent radii but not across four-membered rings, and their means are over the atoms. The mean bond length averages each kind of bond's median. The formation energy is from the elements' crystals and molecules, whose runs had their own cutoff and k-meshes, with no correction. The electrons' responses are plain r²SCAN's. The spectrum is of independent electrons on a finer mesh, with the empty bands raised by HSE06's shift. Tauc's line is fitted where α is 100,000 to 400,000 per cm. The index is at 1550 nm, from that spectrum alone. The index leaves out the defects' absorption, below the Tauc gap or under 0.25 eV in r²SCAN. A nearly gapless cell's index can be a fifth from the others'.", "check_against_measurements": {"summary": "Against measurements on chalcogenide films and glasses, this method's mean error, and its root-mean-square error in a change, were: density 3% low and 4% (32 cases, and 1 with no value); Young's modulus 14% low and 20% (32 cases); index 7% high and 11% (18 cases); dielectric constant κ 4% high and 24% (8 cases, and 2 with no value); Tauc gap 22% low and 29% (27 cases). Over amorphous materials of all sorts, they were 1% high and 2% for 50 bond lengths, and 1% high and 13% for 53 coordination numbers. Between like materials the Tauc gap did no better than predicting no change. There were too few cases to judge dielectric constant κ. No formation energy or thermal conductivity was compared.", "properties": {"density": {"bar": "met", "least_change_taken_as_resolved": "10%"}, "Young's modulus": {"bar": "missed, with an error in a change of 20%, against a bar of 13% and 44% for predicting no change", "least_change_taken_as_resolved": "22%"}, "refractive index": {"bar": "missed, with an error in a change of 11%, against a bar of 3.5% and 22% for predicting no change", "least_change_taken_as_resolved": "13%"}, "mean bond length": {"bar": "missed, with an error in a change of 2.7% among films, against a bar of 2% and 22% for predicting no change", "least_change_taken_as_resolved": "4%"}, "mean coordination number": {"bar": "missed, with an error in a change of 13% (15% among films), against a bar of 10% and 69% for predicting no change", "least_change_taken_as_resolved": "17%"}}, "failed": {"Tauc gap, between like materials": "an error in a change of 29%, against a bar of 9% and 24% for predicting no change"}}, "remarks": ["Tauc's line is fitted to the cells' mean r²SCAN spectrum of independent electrons, raised by that much, where α is 100,000 to 400,000 cm⁻¹."], "density_g_per_cm3": {"mean": 4.173, "standard_error": 0.031, "cells": 6}, "youngs_modulus_gpa": {"mean": 12.316, "standard_error": 0.377, "cells": 6}, "refractive_index": {"mean": 2.485, "standard_error": 0.019, "cells": 4}, "static_dielectric_constant": {"mean": 7.709, "standard_error": 0.137, "cells": 4}, "tauc_gap_ev": {"mean": 1.736, "standard_error": 0.068, "cells": 4}, "mean_coordination": {"mean": 2.38, "standard_error": 0.0, "cells": 6}, "mean_bond_length_angstrom": {"mean": 2.375, "standard_error": 0.001, "cells": 6}, "formation_energy_ev_per_atom": {"mean": -0.086, "standard_error": 0.003, "cells": 6}, "reuss_lower_bound_on_youngs_modulus_gpa": 9.871, "neighbours": {"Ge": {"Se": {"number": 4.0, "median_distance_angstrom": 2.385}}, "Se": {"Ge": {"number": 0.938, "median_distance_angstrom": 2.385}, "Se": {"number": 1.062, "median_distance_angstrom": 2.358}}}, "spectrum": {"note": "Near and below the gap it includes the defect states that so fast a quench leaves.", "photon_energy_ev": [0.7, 1.2, 1.7, 2.2, 2.7, 3.2, 3.7, 4.2, 4.7], "epsilon_2": [0.0, 0.0, 0.02, 1.025, 3.312, 5.283, 6.628, 6.245, 5.643]}, "notes_on_the_results": {"remarks": ["HSE06's highest filled and lowest empty levels at Γ, which may be a defect's, lie 2.09, 2.05, 2.09, 1.86 eV apart in the cells. It puts the six levels on each side of the gap 0.65 eV further apart, on average, than r²SCAN does.", "The cells' own indices are 2.514, 2.460, 2.520, 2.443, and those cells' mean density is 4.173 g/cm³."]}, "run_times": ["melt and quench on a learned NEP in LAMMPS, and an anneal on PET-MAD-S 1.6, 6 runs (100 atoms): 662 to 1,177 s each on 4 vCPUs (AMD EPYC, Intel Xeon).", "r²SCAN+rVV10 relaxation in VASP, 6 runs (100 atoms): 343 to 1,573 s each on 16 vCPUs (AMD EPYC, Intel Xeon).", "r²SCAN response to a field in VASP, 4 runs (100 atoms): 1,077 to 2,618 s each on 16 vCPUs (AMD EPYC, Intel Xeon).", "r²SCAN+rVV10 force constants in VASP, 4 runs (100 atoms): 422 to 824 s each on 16 vCPUs (AMD EPYC, Intel Xeon).", "r²SCAN+rVV10 elastic constants in VASP, 6 runs (100 atoms): 700 to 1,347 s each on 16 vCPUs (AMD EPYC, Intel Xeon).", "HSE06 levels in VASP, 4 runs (100 atoms): 149 to 388 s each on 16 vCPUs (AMD EPYC, Intel Xeon).", "r²SCAN optical spectrum in VASP, 4 runs (100 atoms): 370 to 726 s each on 16 vCPUs (AMD EPYC, Intel Xeon)."]}